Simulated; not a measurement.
{"formula": "LuMoO4", "space_group": "C2/c", "property": "magnetic ground state among collinear orders", "method": {"name": "r²SCAN+U (U = 2.7 eV on Mo)", "program": "dft", "known_error": "On oxides and halides with a U in our tests, it told rightly whether a magnet has a net moment or is an antiferromagnet in 158 of 184, missed measured ordered moments by 0.3 μB on average, and gave an order to 10 of 11 that really have none."}, "notes": ["The moments are spins alone, and a site's is that within a sphere whose radius is about 0.4 of its atom's shortest bond. That holds only a third to three quarters of a 4d or 5d ion's spin.", "The gap in r²SCAN+U may be too narrow, but a U on Mo or W can also open a gap in a crystal that is really a metal.", "A U can give moments to a compound with one d electron that really has none, as it does the metal SrVO₃, and VO₂, whose ions really pair."], "caution": "Some of these results are doubtful; see the notes after them.", "structure": {"cell": {"a": 6.891, "b": 10.844, "c": 5.028, "beta": 131.41}, "sites": [["Lu", "4e", 0, 0.1317, 0.25], ["Mo", "4e", 0, 0.6018, 0.25], ["O", "8f", 0.1509, 0.2923, 0.6429], ["O", "8f", 0.2458, 0.4664, 0.2128]], "relaxed_in": "r²SCAN+U (U = 2.7 eV on Mo)", "starting_structure": "a calculated one from the Alexandria database"}, "values": {"magnetic_order": "antiferromagnetic", "kind_of_order_is_decided_in_this_method": true, "net_moment_μB_per_formula_unit": 0.0, "site_moments_μB": {"Mo": [0.49, -0.49]}, "list_of_orders": [{"order": "the ground state's order (spins opposed in half of the Mo–Mo pairs at 3.35 Å and all at 4.13 Å)", "energy_meV_per_magnetic_atom": -2.7}, {"order": "spins opposed in all of the Mo–Mo pairs at 3.35 Å and half at 4.13 Å", "energy_meV_per_magnetic_atom": -1.8}, {"order": "spins opposed in none of the Mo–Mo pairs at 3.35 Å and all at 4.13 Å", "energy_meV_per_magnetic_atom": -1.7}, {"order": "spins opposed in half of the Mo–Mo pairs at 3.35 Å and none at 4.13 Å", "energy_meV_per_magnetic_atom": -1.6}, {"order": "parallel spins", "energy_meV_per_magnetic_atom": 0}]}, "ground_state": {"method": "r²SCAN+U", "program": "dft", "energy_above_hull_meV_per_atom": 0}, "notes_on_the_results": {"notes": ["By their coarse meshes of k-points, the list's energies can be several meV off.", "Spins are opposed in half of the Mo–Mo pairs at 3.35 Å and in all at 4.13 Å. The spins form (1 1 −1) layers 1.4 to 3.2 Å apart, two up and two down.", "This is the lowest state found from 11 collinear starts. The list's distances and energies, per Mo, are from rougher runs with fewer k-points, on the structure relaxed from parallel spins. With the full k-points, and relaxed only where that promised a gain, this state lies 2.7 meV per Mo below parallel spins. The list leaves out further states, from −1.6 up.", "The electrons with a U may settle in several states, and this is the lowest that a search found in this cell.", "A U works against bonds between atoms of Mo or W, and favours moments in their place: in our tests with r²SCAN, it removed the pairs of MoO₂'s measured structure, and took the real La₂Mo₂O₇ from 9 to 67 meV per atom above the hull. Here such atoms have moments and lie near enough to bond, so those moments, the structure and any gap may be false, and the crystal may seem more stable than it is."]}}